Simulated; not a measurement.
{"title": "A matched pair for the selective deposition of Mo: MoCl₅, with Si(nPr)(OMe)₃ as the inhibitor, on H-terminated Si and on SiO₂", "precursor": "MoCl₅ [molybdenum pentachloride]", "inhibitor": "Si(nPr)(OMe)₃ [trimethoxy(propyl)silane]", "co-reactant": "H₂ [hydrogen]", "series": ["Selective deposition: MoCl₅ [molybdenum pentachloride], after Si(nPr)(OMe)₃ [trimethoxy(propyl)silane], on two surfaces. The first is each member in turn, and the second is amorphous SiO₂ with 4.1 OH per nm²", "Selective deposition: MoCl₅ [molybdenum pentachloride], after each inhibitor, on two surfaces. The first is Si(100)-(2×1), with one H on each dimer atom, and the second is amorphous SiO₂ with 4.1 OH per nm²"], "method": "Plane-wave PAW DFT, on periodic slabs. Learned potentials quenched any glass and proposed the poses and paths, and r²SCAN+rVV10 refined the lowest, so it gives the structures, bond lengths and charges. The other functionals' energies are single points on those structures, with hybrids only where the slab has a gap. A lower pose or path may exist, and only a few sorts of first reaction were searched. On a layer those were up to three sorts at what is left of the surface, and one attack on the inhibitor.", "known_errors": "Such calculations failed our test of whether they predict a measured selectivity. A kinetic rule, which we fixed beforehand, turned their energies into a call of growth on one surface, on the other, or with no selectivity. It was right for 22 of 50 published cases (44%), where always saying “no selectivity” is right for 25. Of the 25 selective cases it got 6 and had 3 backwards, and it called 9 of the other 25 selective. Where all the functionals agreed it was right for 19 of 38. On 24 further cases it got 11, as does that same guess. This tests the slabs, the energies and that rule together, and says nothing of any one energy's accuracy. The simpler comparisons of rates that are given here weren't tested themselves, and neither they nor the methods' agreement should be read as a forecast of whether or where a film grows. Each surface is one small, ideal patch, which is taken to stay as it is. A rate is that of the most reactive site that was found, however scarce, so a face with few such sites can seem as reactive as one with many. Steps, grain boundaries, dirt, later reactions, the precursor's decomposition in the gas and the growth of nuclei are left out, so a ratio of first steps' rates isn't a film's selectivity. This method's transition states missed our check against measurements: r²SCAN+rVV10 put 18 of 19, mostly of small molecules on silicon and metals, lower against the gas than experiments do, and was off by 0.38 eV on average (76% of their mean size, or 3.7 decades in a rate at 250 °C), and rev-vdW-DF2 by 0.30 eV (59%). A second check judged r²SCAN+rVV10's mean errors by pass marks that we fixed beforehand. Its measurements are mostly of small molecules, and its desorptions mostly of weakly bound ones, near 200 K. The 55 free-energy barriers to desorption from metals were 22% off, mostly too high, which passes, but is no better than guessing one value for all (rev-vdW-DF2 was 30% off, mostly too low, and misses). Without Au and Ag r²SCAN+rVV10's error is 32%, which would miss. The 31 on bare oxides and graphite were 18% off, which passes (rev-vdW-DF2 was 29% off, and misses). The 20 prefactors of desorption were 1.5 decades off, mostly too high, which only just passes, but is no better than guessing one value for all. The 16 free-energy barriers to a first reaction on metals were 26% off, mostly too low, which misses (rev-vdW-DF2 was 26% off, mostly too low, and misses). The 14 free-energy barriers to a layer's decomposition on metals were 51% off, mostly too high, which misses, and is no better than guessing one value for all (rev-vdW-DF2 was 50% off, and misses). The worst was four times too high, in a perfect layer that left its fragments no free site, and 3 more layers gave no value. The 10 chances that a precursor reacts at a collision were 4.2 decades off, too high in 8, which misses, and is no better than guessing one value for all (rev-vdW-DF2 was 4.0 decades off, too high in 8, and misses). About half of those references are our estimates from the dose that saturates a face, whereas the calculation is for its best site. The 12 chances that H₂ or CH₄ reacts at a collision with a metal were 1.6 decades off, too high in 12, which passes (rev-vdW-DF2 was 1.0 decades off, too high in 10, and passes). The 43 full layers' densities were 27% off, which misses. On metals the outcome was right for 42 of 43 molecules that react on heating, and 18 of 27 that leave whole, which misses. Another 5 of its slowest cases hadn't ended. No rate was checked for a precursor of Mo, Ru or Hf, on a native oxide, or for any precursor on a layer. Our H-terminated Si(100) is taken to keep all its H, but a dimer's loss of H₂ costs only 2.2 eV on average in r²SCAN+rVV10. So a hot face has some bare dimers, whose reactions are left out, and can outweigh those that are given. The SiO₂ slab isn't in its lowest form. The values here count from the slab as it was prepared, unless they say otherwise.", "definitions": "Energies are electronic ones, in eV, with no zero-point term. A binding energy, a top and a reaction energy count from the surface and the molecule apart, and are negative where they lie lower. A reaction's top is its highest saddle, or what stands in for one, and its products may lie higher still. Its barrier is that top above the whole molecule's bound state, as it's given. No barrier was searched between that state and the gas or a path's start, so the desorption barrier is taken as the binding's size. A reaction's values are those of the site where its path was followed, and its product may lie lower at another. A table of the fastest reaction's rates takes each method's own fastest at each temperature. But on a layer each reaction's way in from the gas was followed too, and gives the top where it's the harder step. A layer's loss counts from the intact layer, with any co-reactant apart. It's that of one of the better-held molecules, so a weaker one may go sooner, and the last ones later. A method that has no value for it is given r²SCAN+rVV10's in the fates. Those and the uptakes are a freshly dosed layer's, before any co-reactant. A star marks what is bound to the surface, and ·H a molecule or ligand that has taken up a hydrogen.", "rates": {"about": "Rates are by transition-state theory, from each named method's energies on r²SCAN+rVV10's structures, with a value for each temperature. The spread is the range of the methods' logarithms. rev-vdW-DF2 and optB88-vdW are close kin, so their agreement shows little. Gases are ideal, with their translation, rigid rotation, symmetry number and spin. Calculated vibrations are r²SCAN+rVV10's harmonic ones, of the whole molecule and of the surface's light atoms that it engages. A small imaginary one counts as real, and any under 50 cm⁻¹ is raised to that. Vibrations from the clean face are r²SCAN+rVV10's harmonic ones for the same sort of state without the inhibitor, so they leave out any entropy that crowding takes. Estimated vibrations come from a rule of ours, which turns a gas's rigid motions into soft vibrations and is fitted to calculated ones, so their prefactors are only typical ones. On 919 calculated states, most of them outside that fit, it misses the free energy's thermal part by 12% on average (about 13-fold in a rate at 280 °C), and by far more with bulky ligands, so it's shifted to match a like calculated state where there is one. Every site is taken to cover 0.2 nm², to match the calculated one, to ignore its neighbours and to trap each molecule that strikes it while it's empty. Desorption follows from that by detailed balance. “At once” marks a constant over kT/h, about 10¹³ s⁻¹, where this theory fails and no spread is given. A reaction's rate is how fast an unreacted site is converted for good, if that were its only reaction. A product can fall back until its by-product leaves, or until a further step uses it up, which is assumed to take a second. Only the time that a site spends unreacted is counted, so a rate can exceed that step's. A layer's group that leaves as a molecule counts as lost only once it's in the gas. The rate includes the wait for a molecule, so it can't exceed the collisions, and methods that all reach that limit may still differ on the barrier. Tunnelling, other conformers and a weakly bound molecule's free gliding are left out, so the spread isn't the whole error. These are single steps on an ideal face, and not rates of growth.", "celsius": [250, 400, 550], "pressures_Pa": {"precursor": 10, "inhibitor": 100, "co-reactant": 100}}, "surfaces": {"H-terminated Si": {"is": "Si(100)-(2×1), with one H on each dimer atom", "note": "This is the flat monohydride, whereas a wafer that was last cleaned in HF is rougher and richer in H.", "slab's_band_edges_from_the_vacuum_eV": {"r²SCAN+rVV10": {"highest_filled": -5.24, "lowest_empty": -3.56}, "HSE06-D3(BJ)": {"highest_filled": -5.49, "lowest_empty": -3.37}}}, "SiO₂": {"is": "amorphous SiO₂ with 4.1 OH per nm²", "note": "This is one patch of 1.5 nm² of one glass, whose sites differ from each other and from other patches'. It has strained small rings, and hollows about 5 Å deep.", "slab's_band_edges_from_the_vacuum_eV": {"r²SCAN+rVV10": {"highest_filled": -8.15, "lowest_empty": -1.93}, "HSE06-D3(BJ)": {"highest_filled": -9.09, "lowest_empty": -1.75}}}}, "precursor_on_the_clean_surfaces": {"H-terminated Si": {"cell": "1.18 nm², 80 atoms before the gas, 2×2 k-points and 510 eV", "doubts": ["Some of these results are doubtful; see the notes after them."], "whole_molecule": {"held_by": "1 bond between its Mo and the face's H", "shortest_distances_Å": {"its Mo to the face's H": 1.95}, "its_most_stretched_bond": "Mo–Cl, by 4%", "binding_energy_eV": {"r²SCAN+rVV10": -0.74, "rev-vdW-DF2": -0.72, "optB88-vdW": -0.89, "HSE06-D3(BJ)": -1.0, "spread": "0.28 eV (38%)"}, "vibrations": "calculated", "desorption": {"log10_prefactor_per_second_at_400_C": 16.2, "log10_rate_constant_per_second": {"r²SCAN+rVV10": [10.4, 11.7, 12.5], "rev-vdW-DF2": [10.6, 11.9, 12.6], "optB88-vdW": [8.9, 10.6, 11.6], "HSE06-D3(BJ)": [7.9, 9.8, 10.9], "spread": [2.7, 2.1, 1.7]}}}, "fastest_reaction_by_r²SCAN+rVV10_at_400_C": {"equation": "Si–H* + MoCl₅ → Si–MoCl₄* + HCl", "sort": "exchange of its Cl with the face's Si–H", "lengths_at_its_top_Å": {"Si–H, parting": 1.83, "H–Cl, forming": 1.58, "Mo–Si, forming": 2.86}, "barrier_eV": {"r²SCAN+rVV10": 0.76, "rev-vdW-DF2": 0.74, "optB88-vdW": 0.84, "HSE06-D3(BJ)": 0.67, "spread": "0.17 eV (22%)"}, "top_eV": {"r²SCAN+rVV10": 0.02, "rev-vdW-DF2": 0.02, "optB88-vdW": -0.05, "HSE06-D3(BJ)": -0.33, "spread": "0.35 eV"}, "reaction_energy_with_the_by_product_in_the_gas_eV": {"r²SCAN+rVV10": -0.27, "rev-vdW-DF2": -0.27, "optB88-vdW": -0.35, "HSE06-D3(BJ)": -0.71, "spread": "0.44 eV (163%)"}, "desorption_barrier_of_the_by_product_eV": {"r²SCAN+rVV10": 0.2, "rev-vdW-DF2": 0.15, "optB88-vdW": 0.19, "HSE06-D3(BJ)": 0.28, "spread": "0.13 eV (65%)"}, "vibrations": "calculated and estimated", "log10_prefactor_per_second_at_400_C": 12.4}, "log10_rate_of_the_fastest_reaction_per_site_per_second": {"r²SCAN+rVV10": [-0.7, -0.6, -0.4], "rev-vdW-DF2": [-0.5, -0.5, -0.4], "optB88-vdW": [0.6, 0.4, 0.3], "HSE06-D3(BJ)": [2.6, 2.0, 1.7], "spread": [3.3, 2.6, 2.1]}, "other_reactions": [{"equation": "Si–H* + MoCl₅ → Si–Cl* + MoHCl₄", "r²SCAN+rVV10": {"top_eV": -0.04, "reaction_energy_with_the_by_product_in_the_gas_eV": -0.17}}, {"equation": "MoCl₅ → MoCl₅*, with new covalent bonds", "doubts": ["Some of these results are doubtful; see the notes after them."], "r²SCAN+rVV10": {"top_eV": 0.04, "reaction_energy_eV": -0.41}, "notes_on_the_results": {"doubts": ["At 400 °C its product mostly falls back.", "The total spin changes on its way, and that crossing wasn't calculated."]}}, {"equation": "MoCl₅ → MoCl₄* + Cl*, opening one of the face's Si–Si bonds", "r²SCAN+rVV10": {"top_eV": 0.37, "reaction_energy_eV": -0.68}, "notes_on_the_results": {"doubts": ["At 400 °C its product mostly falls back.", "A path with a saddle 0.10 eV lower was passed over, for its poorer product or its other stages."]}}], "notes_on_the_results": {"doubts": ["D3's coefficients for Mo switch near these structures, by a step of about 0.09 eV for each such atom, so HSE06-D3(BJ)'s values are less sure."]}}, "SiO₂": {"cell": "1.45 nm², 101 atoms before the gas, 1×1 k-points and 540 eV", "whole_molecule": {"held_by": "1 bond between its Mo and the face's O and 1 hydrogen bond between its Cl and the face's H", "shortest_distances_Å": {"its Mo to the face's O": 2.28, "its Cl to the face's H": 2.11}, "bader_charge_of_the_bound_molecule_e": -0.04, "binding_energy_eV": {"r²SCAN+rVV10": -1.08, "rev-vdW-DF2": -0.9, "optB88-vdW": -1.18, "HSE06-D3(BJ)": -1.15, "spread": "0.28 eV (26%)"}, "vibrations": "calculated", "desorption": {"log10_prefactor_per_second_at_400_C": 17.6, "log10_rate_constant_per_second": {"r²SCAN+rVV10": [8.3, 10.4, 11.7], "rev-vdW-DF2": [10.0, 11.7, 12.8], "optB88-vdW": [7.4, 9.7, 11.1], "HSE06-D3(BJ)": [7.6, 9.9, 11.3], "spread": [2.6, 2.0, 1.7]}}}, "fastest_reaction_by_r²SCAN+rVV10_at_400_C": {"equation": "O–H* + MoCl₅ → O–MoCl₄* + HCl", "doubts": ["Some of these results are doubtful; see the notes after them."], "sort": "exchange of its Cl with the face's O–H", "lengths_at_its_top_Å": {"O–H, parting": 1.83, "H–Cl, forming": 1.31, "Mo–O, forming": 1.96}, "barrier_eV": {"r²SCAN+rVV10": 0.66, "rev-vdW-DF2": 0.6, "optB88-vdW": 0.56, "HSE06-D3(BJ)": 0.64, "spread": "0.10 eV (15%)"}, "top_eV": {"r²SCAN+rVV10": -0.41, "rev-vdW-DF2": -0.31, "optB88-vdW": -0.62, "HSE06-D3(BJ)": -0.51, "spread": "0.31 eV (76%)"}, "reaction_energy_with_the_by_product_in_the_gas_eV": {"r²SCAN+rVV10": -0.2, "rev-vdW-DF2": -0.15, "optB88-vdW": -0.4, "HSE06-D3(BJ)": -0.35, "spread": "0.25 eV (125%)"}, "the_same_with_the_product_settled_to_a_lower_form_which_the_rates_do_not_use_eV": {"r²SCAN+rVV10": -0.67, "rev-vdW-DF2": -0.5, "optB88-vdW": -0.65, "HSE06-D3(BJ)": -0.72, "spread": "0.22 eV (33%)"}, "desorption_barrier_of_the_by_product_eV": {"r²SCAN+rVV10": 0.34, "rev-vdW-DF2": 0.31, "optB88-vdW": 0.4, "HSE06-D3(BJ)": 0.37, "spread": "0.09 eV (26%)"}, "vibrations": "calculated", "log10_prefactor_per_second_at_400_C": 13.3, "notes_on_the_results": {"doubts": ["Another proposed path, which might be lower, came to nothing in DFT."]}}, "log10_rate_of_the_fastest_reaction_per_site_per_second": {"r²SCAN+rVV10": [3.1, 2.3, 1.8], "rev-vdW-DF2": [2.2, 1.6, 1.2], "optB88-vdW": [4.1, 3.7, 3.1], "HSE06-D3(BJ)": [3.8, 3.0, 2.4], "spread": [1.9, 2.1, 1.9]}, "other_reactions": [{"equation": "MoCl₅ → MoCl₄* + Cl*", "no_result": "DFT followed it, but its top, its product or its rate was unsound, so its values are left out. As calculated it wasn't clearly faster than those that are given, though it might be."}]}}, "inhibitor_on_the_clean_surfaces": {"H-terminated Si": {"cell": "1.18 nm², 80 atoms before the gas, 2×2 k-points and 540 eV", "whole_molecule": {"held_by": "no bond or hydrogen bond, going by distances", "shortest_distances_Å": {"its H to the face's H": 2.25}, "binding_energy_eV": {"r²SCAN+rVV10": -0.48, "rev-vdW-DF2": -0.5, "optB88-vdW": -0.71, "HSE06-D3(BJ)": -0.63, "ωB97M-V": -0.6, "spread": "0.23 eV (48%)"}, "vibrations": "calculated", "desorption": {"log10_rate_constant_per_second": {"r²SCAN+rVV10": ["at once", "at once", "at once"], "rev-vdW-DF2": ["at once", "at once", "at once"], "optB88-vdW": [12.1, "at once", "at once"], "HSE06-D3(BJ)": [12.8, "at once", "at once"], "ωB97M-V": ["at once", "at once", "at once"]}}}, "fastest_reaction_by_r²SCAN+rVV10_at_400_C": {"equation": "Si–H* + Si(nPr)(OMe)₃ → Si–OMe* + SiH(nPr)(OMe)₂", "sort": "a swap of its OMe for the hydrogen of the face's Si–H", "lengths_at_its_top_Å": {"Si–H, parting": 1.68, "Si–O, forming": 1.84, "Si–H, forming": 1.78}, "barrier_eV": {"r²SCAN+rVV10": 1.24, "rev-vdW-DF2": 1.25, "optB88-vdW": 1.32, "HSE06-D3(BJ)": 1.28, "ωB97M-V": 1.36, "spread": "0.12 eV (10%)"}, "top_eV": {"r²SCAN+rVV10": 0.76, "rev-vdW-DF2": 0.74, "optB88-vdW": 0.61, "HSE06-D3(BJ)": 0.65, "ωB97M-V": 0.75, "spread": "0.15 eV (20%)"}, "reaction_energy_with_the_by_product_in_the_gas_eV": {"r²SCAN+rVV10": 0.34, "rev-vdW-DF2": 0.27, "optB88-vdW": 0.24, "HSE06-D3(BJ)": 0.31}, "desorption_barrier_of_the_by_product_eV": {"r²SCAN+rVV10": 0.42, "rev-vdW-DF2": 0.4, "optB88-vdW": 0.58, "HSE06-D3(BJ)": 0.51, "ωB97M-V": 0.52, "spread": "0.18 eV (43%)"}, "vibrations": "calculated", "log10_prefactor_per_second_at_400_C": 9.6}, "log10_rate_of_the_fastest_reaction_per_site_per_second": {"r²SCAN+rVV10": [-11.4, -9.6, -8.4], "rev-vdW-DF2": [-11.2, -9.4, -8.3], "optB88-vdW": [-9.9, -8.4, -7.4], "HSE06-D3(BJ)": [-10.3, -8.7, -7.7], "ωB97M-V": [-11.3, -9.5, -8.3], "spread": [1.5, 1.2, 1.0]}, "other_reactions": [{"equation": "Si(nPr)(OMe)₃ → Si(nPr)(OMe)₂* + OMe*, opening one of the face's Si–Si bonds", "r²SCAN+rVV10": {"top_eV": 1.18, "reaction_energy_eV": 0.07}, "notes_on_the_results": {"doubts": ["At 400 °C its product mostly falls back."]}}]}, "SiO₂": {"cell": "1.45 nm², 101 atoms before the gas, 1×1 k-points and 540 eV", "whole_molecule": {"held_by": "2 hydrogen bonds between its O and the face's H", "shortest_distances_Å": {"its O to the face's H": 1.68}, "bader_charge_of_the_bound_molecule_e": 0.07, "binding_energy_eV": {"r²SCAN+rVV10": -1.42, "rev-vdW-DF2": -1.36, "optB88-vdW": -1.7, "HSE06-D3(BJ)": -1.54, "ωB97M-V": -1.47, "spread": "0.34 eV (24%)"}, "vibrations": "calculated", "desorption": {"log10_prefactor_per_second_at_400_C": 20.3, "log10_rate_constant_per_second": {"r²SCAN+rVV10": [7.8, 10.6, 12.4], "rev-vdW-DF2": [8.5, 11.1, 12.8], "optB88-vdW": [5.2, 8.5, 10.7], "HSE06-D3(BJ)": [6.7, 9.7, 11.6], "ωB97M-V": [7.4, 10.3, 12.1], "spread": [3.3, 2.6, 2.1]}}}, "fastest_reaction_by_r²SCAN+rVV10_at_400_C": {"equation": "O–H* + Si(nPr)(OMe)₃ → O–Si(nPr)(OMe)₂* + MeOH", "sort": "exchange of its OMe with the face's O–H", "lengths_at_its_top_Å": {"O–H, parting": 1.36, "Si–O, parting": 1.78, "H–O, forming": 1.08, "Si–O, forming": 2.09}, "barrier_eV": {"r²SCAN+rVV10": 1.37, "rev-vdW-DF2": 1.32, "optB88-vdW": 1.45, "HSE06-D3(BJ)": 1.47, "ωB97M-V": 1.46, "spread": "0.15 eV (11%)"}, "top_eV": {"r²SCAN+rVV10": -0.06, "rev-vdW-DF2": -0.04, "optB88-vdW": -0.26, "HSE06-D3(BJ)": -0.07, "ωB97M-V": -0.01, "spread": "0.25 eV"}, "reaction_energy_with_the_by_product_in_the_gas_eV": {"r²SCAN+rVV10": -0.9, "rev-vdW-DF2": -0.85, "optB88-vdW": -1.02, "HSE06-D3(BJ)": -1.0, "ωB97M-V": -0.91, "spread": "0.17 eV (19%)"}, "desorption_barrier_of_the_by_product_eV": {"r²SCAN+rVV10": 0.4, "optB88-vdW": 0.43, "HSE06-D3(BJ)": 0.33, "ωB97M-V": 0.39}, "vibrations": "calculated", "log10_prefactor_per_second_at_400_C": 12.0}, "log10_rate_of_the_fastest_reaction_per_site_per_second": {"r²SCAN+rVV10": [-3.2, -3.2, -3.2], "rev-vdW-DF2": [-3.3, -3.3, -3.3], "optB88-vdW": [-1.6, -1.7, -2.0], "HSE06-D3(BJ)": [-3.0, -3.1, -3.1], "ωB97M-V": [-3.6, -3.6, -3.5], "spread": [2.0, 1.9, 1.5]}}}, "inhibitor_layers": {"H-terminated Si": {"no_layer": "No layer was built, since by r²SCAN+rVV10 the whole molecule leaves within a second even at 100 °C, and no reaction that was found would leave a lasting product within an hour at 1 kPa and up to 400 °C."}, "SiO₂": {"form": "a layer of SiC₅H₁₃O₂ from Si(nPr)(OMe)₃, held by Si–O bonds, in place of some of the face's H (Si(nPr)(OMe)₃ + H* → SiC₅H₁₃O₂* + CH₄O)", "molecules_in_the_cell": 4, "molecules_per_nm2": 2.8, "height_Å": 4.7, "bonds_to_the_face": {"Si–O": {"for_each_molecule": 1.0, "mean_Å": 1.64}}, "hydrogen_bonds": {"the face's O–H to its O": {"for_each_molecule": 0.2, "mean_Å": 1.66}}, "share_of_the_face_hidden_from_above": 0.97, "widest_opening_from_above_Å": 0.7, "widest_opening_with_one_missing_Å": 4.2, "face's_protons_left_in_the_cell": {"O–H": 2}, "energy_of_adding_the_first_eV": {"r²SCAN+rVV10": -0.97, "rev-vdW-DF2": -0.94, "optB88-vdW": -1.12, "HSE06-D3(BJ)": -1.1, "ωB97M-V": -1.0, "spread": "0.18 eV (19%)"}, "loss_by_heat": {"equation": "C₅H₁₃O₂Si* + H* → C₃H₈ + C₂H₆O₂Si*", "doubts": ["The step C₅H₁₃O₂Si* + H* → C₃H₈ + C₂H₆O₂Si* uses up a cell's 2 remaining acidic H, so by itself it can take at most 2 of its 4 molecules, and only thins the layer.", "Some of these results are doubtful; see the notes after them."], "top_eV": {"r²SCAN+rVV10": 2.6, "rev-vdW-DF2": 2.54, "optB88-vdW": 2.65, "HSE06-D3(BJ)": 2.67, "ωB97M-V": 2.79, "spread": "0.25 eV (10%)"}, "reaction_energy_with_the_by_product_in_the_gas_eV": {"r²SCAN+rVV10": -0.63, "rev-vdW-DF2": -0.66, "optB88-vdW": -0.49, "HSE06-D3(BJ)": -0.66, "ωB97M-V": -0.55, "spread": "0.17 eV (27%)"}, "vibrations": "calculated", "log10_rate_per_molecule_per_second": {"r²SCAN+rVV10": [-11.5, -6.1, -2.7], "rev-vdW-DF2": [-10.9, -5.7, -2.3], "optB88-vdW": [-11.9, -6.5, -3.0], "HSE06-D3(BJ)": [-12.1, -6.6, -3.1], "ωB97M-V": [-13.3, -7.5, -3.8], "spread": [2.4, 1.8, 1.5]}, "notes_on_the_results": {"doubts": ["A stretch of its way has no located saddle, and a higher one may lie there.", "The step C₅H₁₃O₃Si* + H* → C₅H₁₄O₃Si uses up a cell's 2 remaining acidic H, so by itself it can take at most 2 of its 4 molecules, and only thins the layer.", "The layer is crowded, in that its weakest molecule gains 0.3 eV less than a lone one in r²SCAN+rVV10. Any one molecule's loss can relieve that, so a fast loss may only thin the layer."]}}, "loss_by_H₂": {"equation": "C₅H₁₃O₂Si* + H₂ → C₅H₁₄O₂Si + H*", "doubts": ["Some of these results are doubtful; see the notes after them."], "top_eV": {"r²SCAN+rVV10": 2.55, "rev-vdW-DF2": 2.5, "optB88-vdW": 2.57, "HSE06-D3(BJ)": 2.55, "ωB97M-V": 2.64, "spread": "0.14 eV (5%)"}, "reaction_energy_with_the_by_product_in_the_gas_eV": {"r²SCAN+rVV10": 2.1, "rev-vdW-DF2": 1.87, "optB88-vdW": 2.33, "HSE06-D3(BJ)": 1.99, "ωB97M-V": 2.19, "spread": "0.46 eV (22%)"}, "vibrations": "calculated", "log10_rate_per_molecule_per_second": {"r²SCAN+rVV10": [-22.1, -16.5, -12.9], "rev-vdW-DF2": [-21.6, -16.1, -12.6], "optB88-vdW": [-22.2, -16.6, -13.0], "HSE06-D3(BJ)": [-22.1, -16.5, -12.9], "ωB97M-V": [-22.9, -17.1, -13.5], "spread": [1.3, 1.0, 0.9]}, "notes_on_the_results": {"doubts": ["This is of H₂'s binding. No bound state of the whole molecule was found.", "The layer is crowded, in that its weakest molecule gains 0.3 eV less than a lone one in r²SCAN+rVV10. Any one molecule's loss can relieve that, so a fast loss may only thin the layer."]}}, "notes_on_the_results": {"doubts": ["By r²SCAN+rVV10 this form wouldn't be taken up in 100 s at 100 Pa and then stay for a second, between 100 and 300 °C, so the layer may not form."]}}}, "precursor_on_a_full_layer": {"SiO₂": {"note": "These take the layer as given, though r²SCAN+rVV10 doesn't show it to stay at 250 or 400 or 550 °C.", "cell": "1.45 nm², with 181 atoms in the slab and its layer, 1×1 k-points and a cutoff of 540 eV", "not_searched": ["The clean face's reaction MoCl₅ → MoCl₄* + Cl* wasn't searched here."], "whole_molecule": {"held_by": "no bond or hydrogen bond, going by distances", "shortest_distances_Å": {"its Cl to an inhibitor's H": 2.76}, "height_of_its_Mo_above_the_undisturbed_layer's_highest_heavy_atom_Å": 1.6, "bader_charge_of_the_bound_molecule_e": -0.02, "binding_energy_eV": {"r²SCAN+rVV10": -0.54, "rev-vdW-DF2": -0.48, "optB88-vdW": -0.68, "HSE06-D3(BJ)": -0.62, "spread": "0.20 eV (37%)"}, "vibrations": "estimated", "desorption": {"log10_rate_constant_per_second": {"r²SCAN+rVV10": [12.7, "at once", "at once"], "rev-vdW-DF2": ["at once", "at once", "at once"], "optB88-vdW": [11.4, 12.6, "at once"], "HSE06-D3(BJ)": [11.9, 13.0, "at once"]}}}, "log10_rate_of_the_fastest_reaction_per_site_per_second": {"r²SCAN+rVV10": [-18.3, -14.4, -11.8], "rev-vdW-DF2": [-19.6, -15.4, -12.7], "optB88-vdW": [-17.2, -13.5, -11.1], "HSE06-D3(BJ)": [-19.8, -15.5, -12.7], "spread": [2.6, 2.0, 1.6]}, "other_reactions": [{"equation": "O–H* + MoCl₅ → O–MoCl₄* + HCl", "doubts": ["Its way in between the inhibitors wasn't followed all the way from the gas, and may have a higher point."], "r²SCAN+rVV10": {"top_eV": 2.46, "reaction_energy_with_the_by_product_in_the_gas_eV": 1.54}, "notes_on_the_results": {"doubts": ["In DFT its products didn't keep the equation's bonds while they lay together on the surface, so only their energy apart is given."]}}]}}, "precursor_on_a_layer_with_one_molecule_missing": {"SiO₂": {"note": "These take the layer as given, though r²SCAN+rVV10 doesn't show it to stay at 250 or 400 or 550 °C.", "cell": "1.45 nm², with 161 atoms in the slab and its layer, 1×1 k-points and a cutoff of 540 eV", "not_searched": ["The clean face's reaction MoCl₅ → MoCl₄* + Cl* wasn't searched here."], "whole_molecule": {"held_by": "bonding of its Mo to the face's O", "shortest_distances_Å": {"its Mo to the face's O": 2.37}, "height_of_its_Mo_above_the_undisturbed_layer's_highest_heavy_atom_Å": -2.2, "bader_charge_of_the_bound_molecule_e": -0.08, "binding_energy_eV": {"r²SCAN+rVV10": -1.16, "rev-vdW-DF2": -0.99, "optB88-vdW": -1.34, "HSE06-D3(BJ)": -1.22, "spread": "0.35 eV (30%)"}, "vibrations": "estimated", "desorption": {"log10_prefactor_per_second_at_400_C": 18.0, "log10_rate_constant_per_second": {"r²SCAN+rVV10": [7.3, 9.7, 11.2], "rev-vdW-DF2": [8.9, 10.9, 12.2], "optB88-vdW": [5.5, 8.3, 10.1], "HSE06-D3(BJ)": [6.7, 9.2, 10.8], "spread": [3.4, 2.6, 2.1]}}}, "fastest_reaction_by_r²SCAN+rVV10_at_400_C": {"equation": "O–H* + MoCl₅ → O–MoCl₄* + HCl", "sort": "exchange of its Cl with the face's O–H", "lengths_at_its_top_Å": {"O–H, parting": 1.52, "H–Cl, forming": 1.36, "Mo–O, forming": 1.9}, "barrier_eV": {"r²SCAN+rVV10": 1.03, "rev-vdW-DF2": 1.06, "optB88-vdW": 1.04, "HSE06-D3(BJ)": 1.06, "spread": "0.03 eV (3%)"}, "top_eV": {"r²SCAN+rVV10": -0.13, "rev-vdW-DF2": 0.07, "optB88-vdW": -0.31, "HSE06-D3(BJ)": -0.16, "spread": "0.38 eV (292%)"}, "vibrations": "calculated and from the clean face and estimated", "log10_prefactor_per_second_at_400_C": 13.2}, "log10_rate_of_the_fastest_reaction_per_site_per_second": {"r²SCAN+rVV10": [0.1, -0.1, -0.3], "rev-vdW-DF2": [-1.8, -1.6, -1.5], "optB88-vdW": [1.8, 1.2, 0.8], "HSE06-D3(BJ)": [0.4, 0.1, -0.1], "spread": [3.6, 2.8, 2.3]}, "other_reactions": [{"equation": "O–[C₅H₁₃O₂Si]* + MoCl₅ → O–MoCl₄* + [C₅H₁₃O₂Si]Cl, where the inhibitor's group is in square brackets", "r²SCAN+rVV10": {"top_eV": 1.29}}]}}, "comparison": {"about": "These are calculated steps on ideal slabs, and no forecast of whether or where a film grows, even where the methods agree. A rule that we built on such steps called 22 of 50 published cases of selective deposition rightly (44%), where always saying “no selectivity” gets 25. What follows comes from the same states as the rates above. The precursor's uptake is how often an empty site gains it for at least a second. Where the bound molecule stays that long, every collision is assumed to count, less any that a calculated saddle before that state turns back. Otherwise it's the collisions times the chance of its likeliest reaction that leaves its central atom there. It has a range where a product can fall back or carry that atom off, or where the whole molecule, if it ignored its neighbours, would fill most sites but leaves within a second, as the further step that uses that state up takes a second or no time. Where r²SCAN+rVV10 has a by-product leave within that second, its calculated exit is the further step, and gives no range. By our own criterion the inhibitor stays where a lone molecule takes the layer's form within 100 s at 100 Pa, and then can't return to the gas within a second. A form that loses an H to a metal, or an acidic one to a bare metallic nitride's N or a metal's adsorbed O (whose hop to the metal is assumed), stays instead unless it's over 0.2 eV uphill in free energy, with that H adsorbed or gone as H₂ at 0.1 Pa, and always where we lack the H's energy. The layer is then taken to be complete, unless heat removes one of its molecules, or takes one over the top of a scission on a metal (other than a β hydrogen's), within a second, which may only thin it, and the precursor then has no rate. Nor has it where a form that wouldn't last crosses such a top, or loses one of two fragments other than H, sooner than it returns to the gas. Otherwise, where no form stays the surface is taken to be clean, though a few molecules may still break there, and where only another form does, whose layer wasn't calculated, the precursor has no rate. A layer is full by our own cut-off on what a further molecule gains, and a missing molecule's site is as it was before the inhibitor came. Further bonds, cross-links and reactions of a molecule's leftover ligands are left out, and only a few sorts of loss were searched. A form that has given off a by-product is assumed not to return, though on a hydroxylated oxide it might, by taking a neighbouring OH's proton.", "the_inhibitor's_fate": {"H-terminated Si": {"r²SCAN+rVV10": ["reacts too slowly to stay", "reacts too slowly to stay", "reacts too slowly to stay"], "rev-vdW-DF2": ["reacts too slowly to stay", "reacts too slowly to stay", "reacts too slowly to stay"], "optB88-vdW": ["reacts too slowly to stay", "reacts too slowly to stay", "reacts too slowly to stay"], "HSE06-D3(BJ)": ["reacts too slowly to stay", "reacts too slowly to stay", "reacts too slowly to stay"], "ωB97M-V": ["reacts too slowly to stay", "reacts too slowly to stay", "reacts too slowly to stay"]}, "SiO₂": {"r²SCAN+rVV10": ["reacts too slowly to stay", "reacts too slowly to stay", "reacts too slowly to stay"], "rev-vdW-DF2": ["reacts too slowly to stay", "reacts too slowly to stay", "reacts too slowly to stay"], "optB88-vdW": ["stays", "stays", "reacts too slowly to stay"], "HSE06-D3(BJ)": ["reacts too slowly to stay", "reacts too slowly to stay", "reacts too slowly to stay"], "ωB97M-V": ["reacts too slowly to stay", "reacts too slowly to stay", "reacts too slowly to stay"]}}, "log10_of_the_precursor's_uptake_on_H-terminated Si_over_that_on_SiO₂": {"without the inhibitor": {"r²SCAN+rVV10": [-3.8, -2.9, -2.3], "rev-vdW-DF2": [-2.9, -2.1, -1.6], "optB88-vdW": [-4.1, -3.7, -3.0], "HSE06-D3(BJ)": [-1.2, -1.0, -0.7], "spread": [2.9, 2.7, 2.3]}}, "at_400_C": {"the inhibitor": "By r²SCAN+rVV10, on H-terminated Si the inhibitor reacts too slowly to stay, and on SiO₂ it reacts too slowly to stay. On SiO₂ the inhibitor would react in about 10^3.2 s, so a longer dose or a slightly lower barrier would leave some of it. By optB88-vdW, on SiO₂ it stays.", "without the inhibitor": "By r²SCAN+rVV10, on H-terminated Si the precursor is taken up by reacting (Si–H* + MoCl₅ → Si–MoCl₄* + HCl), at about 10^-1 s⁻¹. On H-terminated Si every H is taken to stay, but some may leave as H₂ at this temperature, and the uptake at the freed atoms, which is left out, could be far faster and so overturn any lead of the other face's. On H-terminated Si the precursor also reacts and leaves again (Si–H* + MoCl₅ → Si–Cl* + MoHCl₄), at about 10^-1 s⁻¹, which doesn't deposit its central atom but changes the face. On SiO₂ the precursor is taken up by reacting (O–H* + MoCl₅ → O–MoCl₄* + HCl), at about 10^2 s⁻¹. On SiO₂ that reaction may have an easier way than the one that is given, so the rate may be too low. Its calculated uptake is at least tenfold faster on SiO₂ by all 4 methods. It's over 1 s⁻¹ on both by optB88-vdW and HSE06-D3(BJ)."}}, "run_times": {"about": "Measured hours of all the calculations that this pair draws on, most of which other records share. A card is a GPU.", "programs": ["dft", "dft", "PET-MAD-S 1.6.0", "simple-dftd3 1.7"], "r²SCAN+rVV10": {"core_hours": 575.03}, "rev-vdW-DF2": {"core_hours": 33.54}, "optB88-vdW": {"core_hours": 31.49}, "HSE06-D3(BJ)": {"core_hours": 5.05, "card_hours": 0.44}, "ωB97M-V": {"core_hours": 0.5, "card_hours": 0.36}, "searches, and other runs": {"core_hours": 464.46, "card_hours": 0.3}}}